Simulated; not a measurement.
{"material": "amorphous SiO₂/largely crystalline HfO₂ with an oxide layer of 50% Ba and 50% Y", "family": "dipole layers between amorphous silica and largely crystalline hafnia", "design": {"dopant": "Y", "codopant": "Ba", "share": 50}, "added_cations_1e14_per_cm2": {"Ba": 3.63, "Y": 3.63}, "method": "Learned potentials made this structure. NEP89 quenched the two films, and PET-MAD relaxed them, and then, with every mass set to 25 u, melted the middle of the stack at 5000 K, held it at 3200 K for 4.5 ps, cooled it to 1400 K in 9 ps and then to 100 K, and relaxed it. r²SCAN at 500 eV (PAW, Γ point, dipole correction) then relaxed it for up to 12 steps, towards 0.12 eV/Å. Atoms tagged 0 stayed where the potentials put them, and those tagged 2 moved as one body. The undoped stacks' and crystalline oxides' values were calculated beforehand in the DFT code, with the same PAW files. A threshold shift is the vacuum step of a blank, which is the same stack with a layer of HfO₂, less this stack's.", "check_against_measurements": "This method missed its check: for six elements, differences between mean shifts were 0.32 V off, where 0.25 was allowed and predicting no change gives 0.44. That supports a large change's direction, and not its size. The other quantities are unchecked. No measured shift was compared for Ba. Measured with Y alone, in other stacks: −0.14 V for 0.1 nm of its oxide, and −0.22 V for 0.7 nm (Zheng et al., IEEE Transactions on Electron Devices, 2022).", "limits": "There is no silicon channel, gate metal or fixed charge, and the layer was put at the interface by hand. The potentials have no explicit long-range electrostatics. PET-MAD's energies favour large dipoles more than r²SCAN's do, so it probably exaggerates differences between layers. The slab's free faces can set its gap. The melt's height is fixed by an assumed volume for each oxide, which the added thickness mostly repeats.", "note": "This is one small glass. Its step scatters from glass to glass by 0.6 to 1.2 V, depending on the layer, so only the mean of many is a prediction. A state's shares are as the DFT code divides it among the atoms, and another division would give other shares.", "zero_of_the_shifts": "The blank only adds HfO₂ to HfO₂, which should shift nothing, yet its vacuum step lies 0.26 ± 0.05 V from that of the stack with no layer, for an unknown cause. So the zero of these shifts is unsure by about that much, and those from the blank were mostly more negative than the measured ones.", "threshold_shift_of_all_cells_V": {"mean": -1.091, "standard_error": 0.063, "cells": 128, "mean_from_the_stack_with_no_layer": -0.827}, "r2SCAN": {"vacuum_step_hafnia_less_silica_eV": 0.363, "slab_gap_eV": 3.529, "highest_filled_state_shares": {"Si": 0.0, "O": 0.95, "Hf": 0.05, "Ba": 0.0, "Y": 0.0}, "lowest_empty_state_shares": {"Si": 0.12, "O": 0.64, "Hf": 0.04, "Ba": 0.08, "Y": 0.13}, "threshold_shift_V": -1.843, "largest_force_left_eV_per_angstrom": 0.167, "dopants": {"Ba": {"effective_coordination_number": 5.96, "oxygen_bond_angstrom": 2.725, "share_of_its_oxygens_on_Si": 0.52, "share_of_its_oxygens_on_Hf": 0.64}, "Y": {"effective_coordination_number": 4.99, "oxygen_bond_angstrom": 2.257, "share_of_its_oxygens_on_Si": 0.47, "share_of_its_oxygens_on_Hf": 0.65}}, "Si_O_Si_bridges": 41, "oxygens_on_one_Si": 14, "O_O_bonds": 0}, "structure_from_the_learned_potentials": {"cell_angstrom": [10.5, 10.5, 30.0], "elements": "Si O Si O O O O O O Si O O Si O O O Si O O O Si O O O Si O O O O O Si O Si Si Si Si Si Si O O O O O Si Si O O O Si O O Si O Si Si O O Si O Si O O O O Si O O O O O Si O O Hf O O O O O O O O Hf Hf O Hf O O Hf O O O O O O O O O Hf Hf Hf Hf Hf Hf Hf O Hf O O O O O Hf Hf Hf Hf O O O Hf O O O Hf O O O Hf O O O O O Hf Hf O O O O Hf O Hf O O Ba O O O O O Ba O Y O O O Ba Y Y Ba O Y", "tags": "001010011000010001111111000001010000111000110110110101100110010001101110211221221112112121212112221212111221111211212211222211222212122112121221111111111111111111", "positions_angstrom": [[4.132, 8.754, 6.178], [2.688, 8.373, 5.476], [10.261, 9.574, 12.411], [7.721, 10.191, 6.539], [8.828, 8.654, 12.508], [3.812, 10.216, 6.786], [1.936, 1.716, 6.296], [3.883, 3.167, 10.341], [7.735, 3.536, 18.423], [5.612, 3.394, 6.89], [0.353, 2.418, 8.386], [10.269, 0.332, 6.892], [8.254, 7.881, 8.713], [9.49, 2.829, 10.564], [8.756, 3.938, 8.148], [3.432, 5.638, 8.596], [9.342, 2.672, 8.979], [3.777, 0.658, 11.065], [9.925, 0.471, 11.637], [6.403, 2.267, 10.824], [3.656, 7.72, 11.87], [5.043, 6.916, 11.928], [10.474, 2.718, 12.965], [1.309, 6.321, 10.124], [0.407, 1.832, 6.848], [3.043, 1.366, 8.566], [9.001, 9.326, 8.696], [4.945, 4.82, 6.466], [0.233, 7.231, 5.797], [0.634, 8.636, 11.379], [9.237, 6.753, 6.236], [3.372, 7.871, 10.246], [8.638, 3.799, 6.521], [2.546, 6.866, 9.221], [3.883, 5.871, 7.041], [1.753, 7.31, 6.323], [0.962, 7.048, 11.524], [5.312, 3.897, 14.717], [8.9, 10.053, 15.985], [9.83, 2.774, 6.02], [2.514, 5.866, 6.146], [5.71, 3.415, 8.494], [0.552, 9.85, 13.773], [4.906, 9.178, 14.194], [7.04, 8.724, 6.32], [2.779, 10.467, 18.654], [8.297, 8.915, 18.298], [8.46, 1.379, 8.502], [5.512, 3.365, 10.109], [1.554, 1.965, 10.9], [4.424, 7.41, 7.066], [8.614, 7.18, 11.794], [5.634, 8.903, 5.516], [5.967, 5.623, 12.082], [0.038, 2.015, 11.534], [9.16, 6.843, 7.859], [8.917, 5.226, 5.808], [3.061, 1.754, 10.162], [8.09, 7.439, 10.264], [3.354, 1.25, 6.997], [6.888, 8.104, 7.841], [4.014, 10.118, 15.201], [7.098, 3.296, 6.224], [4.581, 2.198, 6.486], [8.854, 0.055, 7.652], [6.278, 10.031, 13.975], [3.901, 3.125, 14.857], [1.863, 7.658, 7.943], [4.02, 9.064, 12.742], [2.314, 6.966, 12.447], [8.914, 10.217, 17.613], [8.114, 7.74, 5.573], [9.08, 1.415, 24.47], [4.203, 9.8, 17.295], [3.56, 6.165, 18.134], [6.271, 1.412, 24.52], [9.081, 4.917, 24.467], [7.628, 8.368, 20.866], [1.341, 3.163, 22.708], [3.836, 8.413, 24.471], [5.208, 9.585, 19.265], [5.004, 1.444, 20.342], [1.448, 6.65, 17.237], [10.375, 10.162, 24.096], [5.388, 6.607, 19.986], [1.202, 1.444, 18.828], [3.831, 1.42, 24.466], [6.569, 2.842, 14.607], [7.708, 1.414, 22.997], [2.617, 2.963, 18.666], [3.872, 6.662, 22.511], [0.576, 4.773, 16.94], [9.087, 8.415, 24.47], [5.106, 7.657, 14.66], [5.307, 3.65, 19.227], [3.828, 4.917, 24.471], [6.27, 4.913, 24.521], [3.866, 3.17, 22.511], [4.37, 6.645, 16.303], [5.125, 6.664, 24.097], [6.642, 8.127, 19.227], [2.46, 4.915, 22.995], [3.693, 3.088, 20.347], [9.196, 2.826, 20.37], [3.22, 6.639, 20.065], [6.591, 3.164, 22.707], [10.378, 6.664, 24.092], [5.449, 1.025, 17.254], [1.559, 1.5, 16.579], [5.472, 4.998, 15.913], [10.465, 10.36, 18.086], [9.117, 3.162, 22.513], [9.274, 3.802, 16.999], [6.402, 1.857, 18.944], [7.708, 4.914, 22.996], [3.768, 10.284, 20.445], [9.12, 10.162, 22.513], [1.021, 4.914, 24.518], [8.737, 5.017, 15.447], [6.712, 5.105, 19.462], [1.021, 1.413, 24.524], [6.277, 8.415, 24.522], [6.594, 10.163, 22.704], [5.12, 3.164, 24.094], [0.074, 7.808, 16.464], [2.73, 8.399, 16.74], [6.596, 6.665, 22.71], [5.128, 10.162, 24.095], [1.344, 10.164, 22.708], [3.871, 10.16, 22.514], [10.484, 1.335, 20.456], [9.121, 6.665, 22.51], [7.451, 6.425, 18.258], [2.463, 8.415, 22.997], [2.457, 1.414, 22.997], [2.527, 1.43, 20.825], [2.796, 4.862, 20.85], [1.347, 6.666, 22.703], [7.66, 1.654, 20.587], [10.371, 3.162, 24.097], [1.346, 6.902, 19.214], [7.712, 8.414, 22.998], [1.028, 8.412, 24.52], [2.789, 8.502, 20.848], [10.194, 8.685, 20.409], [5.496, 4.693, 13.284], [10.037, 6.386, 12.01], [2.687, 5.767, 15.758], [5.964, 4.847, 10.683], [10.273, 2.953, 18.6], [6.248, 10.444, 11.193], [7.505, 6.181, 12.473], [8.627, 3.641, 13.902], [7.946, 0.977, 17.864], [8.976, 2.404, 15.643], [8.012, 4.679, 20.846], [2.743, 1.248, 13.428], [2.437, 3.546, 16.555], [7.101, 0.974, 15.654], [8.024, 7.438, 15.842], [5.5, 8.243, 17.2], [0.862, 9.774, 15.998]]}, "structure_after_r2SCAN": {"cell_angstrom": [10.5, 10.5, 30.0], "elements": "Si O Si O O O O O O Si O O Si O O O Si O O O Si O O O Si O O O O O Si O Si Si Si Si Si Si O O O O O Si Si O O O Si O O Si O Si Si O O Si O Si O O O O Si O O O O O Si O O Hf O O O O O O O O Hf Hf O Hf O O Hf O O O O O O O O O Hf Hf Hf Hf Hf Hf Hf O Hf O O O O O Hf Hf Hf Hf O O O Hf O O O Hf O O O Hf O O O O O Hf Hf O O O O Hf O Hf O O Ba O O O O O Ba O Y O O O Ba Y Y Ba O Y", "tags": "001010011000010001111111000001010000111000110110110101100110010001101110211221221112112121212112221212111221111211212211222211222212122112121221111111111111111111", "positions_angstrom": [[4.132, 8.754, 6.178], [2.688, 8.373, 5.476], [10.198, 9.492, 12.265], [7.721, 10.191, 6.539], [8.732, 8.666, 12.397], [3.812, 10.216, 6.786], [1.936, 1.716, 6.296], [3.954, 3.088, 10.376], [7.61, 2.909, 18.246], [5.612, 3.394, 6.89], [0.353, 2.418, 8.386], [10.269, 0.332, 6.892], [8.254, 7.881, 8.713], [9.511, 2.82, 10.562], [8.756, 3.938, 8.148], [3.432, 5.638, 8.596], [9.342, 2.672, 8.979], [3.742, 0.551, 11.04], [9.941, 0.421, 11.528], [6.422, 2.046, 10.716], [3.53, 7.45, 11.868], [4.635, 6.306, 11.93], [10.49, 2.559, 12.959], [1.282, 6.256, 10.056], [0.407, 1.832, 6.848], [3.043, 1.366, 8.566], [9.001, 9.326, 8.696], [4.945, 4.82, 6.466], [0.233, 7.231, 5.797], [0.484, 8.549, 11.174], [9.237, 6.753, 6.236], [3.362, 7.806, 10.265], [8.638, 3.799, 6.521], [2.546, 6.866, 9.221], [3.883, 5.871, 7.041], [1.753, 7.31, 6.323], [0.807, 6.973, 11.421], [5.33, 3.45, 14.625], [8.83, 9.51, 15.841], [9.83, 2.774, 6.02], [2.514, 5.866, 6.146], [5.71, 3.415, 8.494], [0.515, 9.629, 13.624], [4.844, 8.761, 14.135], [7.04, 8.724, 6.32], [2.664, 9.86, 18.477], [8.221, 8.319, 18.141], [8.46, 1.379, 8.502], [5.579, 3.238, 10.104], [1.574, 1.939, 10.862], [4.424, 7.41, 7.066], [8.477, 7.178, 11.753], [5.634, 8.903, 5.516], [5.945, 5.409, 12.108], [0.067, 1.96, 11.491], [9.16, 6.843, 7.859], [8.917, 5.226, 5.808], [3.084, 1.711, 10.175], [7.974, 7.416, 10.218], [3.354, 1.25, 6.997], [6.888, 8.104, 7.841], [3.878, 9.64, 15.111], [7.098, 3.296, 6.224], [4.581, 2.198, 6.486], [8.854, 0.055, 7.652], [6.223, 9.594, 13.96], [3.878, 2.755, 14.663], [1.863, 7.658, 7.943], [4.074, 8.776, 12.631], [2.088, 6.924, 12.429], [8.85, 9.624, 17.47], [8.114, 7.74, 5.573], [8.936, 0.736, 24.31], [4.132, 9.227, 17.188], [3.413, 5.478, 17.926], [6.127, 0.734, 24.361], [8.937, 4.239, 24.308], [7.504, 7.707, 20.7], [1.197, 2.485, 22.549], [3.692, 7.735, 24.312], [5.06, 8.912, 19.138], [4.864, 0.771, 20.173], [1.339, 6.098, 17.018], [10.231, 9.483, 23.937], [5.262, 5.978, 19.755], [1.105, 0.859, 18.69], [3.687, 0.741, 24.306], [6.493, 2.304, 14.532], [7.564, 0.736, 22.838], [2.535, 2.342, 18.522], [3.728, 5.984, 22.352], [0.519, 4.211, 16.797], [8.942, 7.737, 24.311], [4.971, 7.206, 14.501], [5.208, 3.017, 19.134], [3.684, 4.239, 24.312], [6.126, 4.234, 24.362], [3.722, 2.492, 22.352], [4.239, 6.136, 16.146], [4.981, 5.985, 23.937], [6.544, 7.5, 19.058], [2.315, 4.237, 22.836], [3.585, 2.436, 20.213], [9.086, 2.183, 20.242], [3.082, 5.975, 19.873], [6.447, 2.486, 22.548], [10.234, 5.986, 23.933], [5.39, 0.418, 17.138], [1.501, 0.994, 16.387], [5.437, 4.524, 15.842], [10.412, 9.77, 17.898], [8.973, 2.484, 22.354], [9.204, 3.266, 16.914], [6.299, 1.234, 18.848], [7.564, 4.236, 22.837], [3.61, 9.621, 20.296], [8.976, 9.484, 22.353], [0.877, 4.236, 24.359], [8.647, 4.506, 15.379], [6.612, 4.482, 19.28], [0.876, 0.734, 24.365], [6.133, 7.737, 24.363], [6.45, 9.485, 22.545], [4.976, 2.486, 23.935], [0.014, 7.279, 16.2], [2.701, 7.8, 16.591], [6.452, 5.987, 22.551], [4.984, 9.484, 23.936], [1.2, 9.486, 22.549], [3.726, 9.482, 22.354], [10.342, 0.668, 20.267], [8.976, 5.987, 22.351], [7.411, 5.815, 18.118], [2.319, 7.737, 22.838], [2.313, 0.736, 22.838], [2.382, 0.779, 20.656], [2.658, 4.209, 20.676], [1.203, 5.987, 22.543], [7.542, 1.014, 20.464], [10.227, 2.484, 23.938], [1.234, 6.311, 19.006], [7.568, 7.736, 22.839], [0.883, 7.734, 24.36], [2.655, 7.83, 20.675], [10.071, 8.059, 20.271], [5.835, 4.333, 13.29], [9.873, 6.335, 11.9], [2.588, 5.251, 15.529], [6.163, 4.657, 10.708], [10.201, 2.414, 18.502], [6.126, 10.236, 11.193], [7.286, 6.345, 12.468], [8.518, 3.161, 13.85], [7.899, 0.384, 17.777], [8.917, 1.896, 15.536], [7.871, 4.028, 20.682], [2.643, 0.896, 13.422], [2.402, 3.052, 16.456], [7.064, 0.458, 15.593], [7.901, 6.906, 15.716], [5.444, 7.671, 17.034], [0.816, 9.268, 15.838]]}, "run_times": ["melt and quench of 2 cells with the learned potential PET-MAD, 64 runs (162 atoms): 2,029 to 4,530 s each on 4 vCPUs (AMD EPYC, Intel Xeon).", "r²SCAN relaxation, 128 runs (162 atoms): 105 to 1,453 s each on 16 vCPUs (AMD EPYC, Intel Xeon).", "HSE06 single point, 4 runs (162 atoms): 361 to 460 s each on 16 vCPUs (AMD EPYC)."]}